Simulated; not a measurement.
{"title": "On bare rutile GeO₂(110), one Ge atom takes 4 HCOO", "sort": "removal by an acid", "process": "A model of a step in thermal atomic layer etching. Materials and reagents are varied systematically, so this pair needn't be a known or workable etch.", "surface": "bare rutile GeO₂(110). The reacting atom is one of the top Ge atoms, chosen for its low coordination. It starts with 5 O as neighbours.", "notation": "Each energy is that of its equation's right side less the left, so it's negative where energy is released. What isn't in square brackets is a gas.", "series": [{"series": "On oxides, a metal atom takes 4 HCOO", "what_changes": "the surface", "here": "bare rutile GeO₂(110)"}, {"series": "On the (110) face of a rutile dioxide, a metal atom takes 4 HCOO", "what_changes": "the compound", "here": "GeO₂"}, {"series": "On bare rutile GeO₂(110), one Ge atom takes 4 of an anionic ligand", "what_changes": "the ligand", "here": "HCOO"}, {"series": "On bare rutile GeO₂(110), one Ge atom takes one HCOO after another", "what_changes": "their number", "here": 4}, {"series": "On oxides, a metal atom takes as many HCOO as its valence", "what_changes": "the surface", "here": "bare rutile GeO₂(110)"}], "method": {"slab": "The slab was cut from the bulk crystal, with 4 trilayers, of which the lowest 2 are held. Its back is bare and relaxed. For this record DFT relaxed all but the 96 held atoms of the slab's 192 (Ge₆₄O₁₂₈), in a periodic cell of 13.05 by 12.44 Å at 118° (1.43 nm²) that is 32.5 Å high.", "dft": "Plane-wave PAW DFT in our DFT code, with a cutoff of 570 eV (around which the plane waves fade out), the Γ point alone, Gaussian smearing of 0.02 eV and a dipole correction. Each gas is one molecule in a box, at the same cutoff. Structures were converged on r²SCAN+rVV10's own forces, to 0.03 eV/Å unless a doubt says otherwise, by our optimiser, in which a learned potential only chooses the next point. Each energy is then a single point with a search for lower electronic states, magnetic ones included. The values in HSE06-D3(BJ), rev-vdW-DF2, RPBE and ωB97M-V are such single points on r²SCAN+rVV10's structures, and not those methods' own minima or saddles. RPBE has no dispersion term, so can put a state that dispersion binds, as it does a large adsorbed molecule, far too high.", "search": "Each changed surface was searched with the potential PET-MAD-S 1.6, learned from r²SCAN without spin, with D3(BJ) added, in 480 to 528 relaxations from random starts, short hot dynamics, ligands placed anew, hops of anions and hops of protons. Only forms in which every ligand is whole and bonded to the reacting atom, and no other metal atom has moved by over 1.6 Å, were counted. Those counts include a deeper search, from new starts and with more moves of anions, for the surface with 3 HCOO on its Ge atom and 3 H on its O atoms, the surface with 4 HCOO on its Ge atom and 4 H on its O atoms and the surface without its Ge atom and with 4 H in its place. The vacancy was also searched without the limit on moves, which gained 0.1 eV at most. More starts were then made from these states' forms and their relatives' (with other ligands, or more or fewer, on this slab or a like one), and most were first relaxed and ranked with a second learned potential. Such a start led DFT to the given form of [the surface with 4 HCOO on its Ge atom and 4 H on its O atoms]. This record's counts and times leave out that ranking, and the starts that weren't kept. Molecules' shapes and spins were searched with the learned potential OrbMol-v2. DFT relaxed the lowest one or few of each, and its own lowest is given. A lower form may exist.", "crystal": "The bulk crystal is GeO₂ in the space group P4_2/mnm, relaxed in r²SCAN+rVV10, with a 5×5×7 mesh of k-points."}, "known_errors": ["This sort missed our check against whether acetylacetone etches oxide powders continuously, a little or not at all, which tests only an order. Over 9 cases, the energy of an atom's whole removal from one flat face in r²SCAN+rVV10 put 7 of 20 like pairs (35%) in the measured order, where the mark was 75% and chance gives 50%. So these energies alone don't tell which oxides an acid etches. No other acid was tested. Split afterwards, 4 of 6 pairs of one valence were right, but only 3 of the other 14. The likely reason is that these energies lack the entropy of the gas that is used up, and so favour a metal that takes more ligands.", "A search with twice the effort and another seed led DFT to a form of one of the changed surfaces over 0.1 eV lower in 11 of 46 repeated cases (by up to 1.33 eV). Those repeats were made without any deeper search. On halides, slabs with 1.5 to 2.1 times the atoms changed 12 cases' energies by 0.076 eV on average (2.1% of their mean size), and by at most 0.22. VASP, on the same structures and where it found the same total moments, changed 26 cases' energies by 0.035 eV on average (1.3% of their mean size), and by at most 0.18. A finer k-mesh changed 24 cases' energies by 0.007 eV on average (0.2% of their mean size), and by at most 0.08.", "With two or more ligands on the atom, one search alone can miss a far lower form. ", "Molecules and crystals passed our check of the changes between like cases, against measured or tabulated enthalpies, which include the vibrations that these energies lack. r²SCAN+rVV10's mean errors, with their shares of the enthalpies' mean size, were 0.17 eV (5%) for 19 sublimations of halides, 0.10 eV (9%) for 13 gaseous dimers and adducts, 0.31 eV (33%) for 9 gas reactions that each exchange two to four F for Cl (half of it from InF₃ alone) and 0.33 eV (35%) for 4 reactions that form gaseous acetylacetonates. In the first two groups its values mostly lie above the enthalpies. On r²SCAN+rVV10's structures the four shares were 4, 8, 50 and 52% in HSE06-D3(BJ); 11, 10, 39 and 46% in rev-vdW-DF2; 43, 42, 41 and 53% in RPBE; 4, 5, 35 and 24% in ωB97M-V.", "Energies are electronic ones, extrapolated to no smearing, with no zero-point, thermal or entropy terms and no spin–orbit coupling. They hold for this slab and coverage, and the slab's size wasn't varied for this case.", "These are differences between minima. No barrier was calculated, nor any decomposition of the ligands, and each gas is the one written molecule, though some would condense or form larger ones."], "doubts": ["Binding on this face changes with the number of layers. On the bare slab, split water is bound about 0.1 eV (7%) more weakly than with five or six."], "values": [{"quantity": "energy to take up the last ligand from its acid", "definition": "[the surface with 3 HCOO on its Ge atom and 3 H on its O atoms] + HCOOH → [the surface with 4 HCOO on its Ge atom and 4 H on its O atoms]", "eV": {"r²SCAN+rVV10": -0.69, "HSE06-D3(BJ)": -0.59, "rev-vdW-DF2": -0.46, "RPBE": -0.2, "ωB97M-V": -0.7}, "agreement": "The 4 methods with dispersion agree on the sign, and span 0.24 eV, or 35% of r²SCAN+rVV10's value. RPBE, without dispersion, has the same sign as r²SCAN+rVV10."}, {"quantity": "energy for the atom to leave with its ligands", "definition": "[the surface with 4 HCOO on its Ge atom and 4 H on its O atoms] → [the surface without its Ge atom and with 4 H in its place] + Ge(HCOO)₄", "eV": {"r²SCAN+rVV10": 2.96, "HSE06-D3(BJ)": 2.84, "rev-vdW-DF2": 2.26, "RPBE": 0.11, "ωB97M-V": 3.09}, "agreement": "The 4 methods with dispersion agree on the sign, and span 0.83 eV, or 28% of r²SCAN+rVV10's value. RPBE, without dispersion, has the same sign as r²SCAN+rVV10."}, {"quantity": "energy of the whole removal from this site", "definition": "[the starting surface] + 4 HCOOH → [the surface without its Ge atom and with 4 H in its place] + Ge(HCOO)₄", "eV": {"r²SCAN+rVV10": -1.5, "HSE06-D3(BJ)": -0.99, "rev-vdW-DF2": -1.14, "RPBE": -0.35, "ωB97M-V": -1.32}, "agreement": "The 4 methods with dispersion agree on the sign, and span 0.51 eV, or 34% of r²SCAN+rVV10's value. RPBE, without dispersion, has the same sign as r²SCAN+rVV10."}, {"quantity": "energy of the whole removal from the bulk crystal", "definition": "[one Ge atom's share of the bulk crystal] + 4 HCOOH → Ge(HCOO)₄ + 2 H₂O", "eV": {"r²SCAN+rVV10": 0.95, "HSE06-D3(BJ)": 1.19, "rev-vdW-DF2": 0.83, "RPBE": 0.47, "ωB97M-V": 1.09}, "agreement": "The 4 methods with dispersion agree on the sign, and span 0.36 eV, or 38% of r²SCAN+rVV10's value. RPBE, without dispersion, has the same sign as r²SCAN+rVV10."}], "notes": ["In the search for the surface with 3 HCOO on its Ge atom and 3 H on its O atoms, the learned potential met a form 2.70 eV below its own lowest, in which a ligand broke up or bonded to another atom than a metal's, and which DFT didn't calculate. That form was passed over, so the state may be metastable.", "With 3 HCOO, the Ge atom has moved 2.1 Å from its site, and is already partly removed.", "In the search for the surface with 4 HCOO on its Ge atom and 4 H on its O atoms, the learned potential met a form 2.27 eV below the given one, in which a ligand broke up or bonded to another atom than a metal's, and which DFT didn't calculate. That form was passed over, so the state may be metastable.", "With 4 HCOO, the Ge atom has moved 5.8 Å from its site, and is already partly removed."], "states": {"about": "All of these are r²SCAN+rVV10's, unless a key names another method. An atom's number is its place in the cell, and a bonded neighbour is any atom within about 1.3 times the sum of the covalent radii. A slab's gap and edges are those of the whole thin slab at its k-points, surface states and underside included, so they aren't the material's own. Where a molecule has no bound empty level, its LUMO is a state of its box. The dipole is the whole cell's, and is positive where its positive end is on top. Numbers differ from state to state. Positions are those of the reacting atom, its ligands and their bonded neighbours, or of the atoms around a vacancy, with the vacuum along +z.", "each": [{"state": "the starting surface", "formula": "Ge₆₄O₁₂₈", "bonded_neighbours_Å": {"Ge154": "O138 1.79, O175 1.87, O170 1.87, O178 1.87, O183 1.87"}, "bonds_that_tie_it_to_the_surface_Å": {"Ge154": [1.79, 1.87, 1.87, 1.87, 1.87]}, "bader_charges_e": {"Ge154": 2.53}, "gap_eV": {"r²SCAN+rVV10": 2.3, "HSE06-D3(BJ)": 3.5}, "band_edges_from_the_vacuum_eV": {"r²SCAN+rVV10": {"highest_filled": -8.28, "lowest_empty": -5.98}, "HSE06-D3(BJ)": {"highest_filled": -9.14, "lowest_empty": -5.64}}, "dipole_e_Å": 0.0, "positions_Å": "O138 6.08 6.84 14.67; Ge154 6.08 6.84 16.47; O170 6.79 8.54 16.76; O175 4.27 7.17 16.76; O178 7.89 6.50 16.76; O183 5.37 5.14 16.76"}, {"state": "the surface with 3 HCOO on its Ge atom and 3 H on its O atoms", "formula": "Ge₆₄C₃H₆O₁₃₄", "other_starts_relaxed_by_dft_lie_higher_by_eV": [0.13, 0.34], "bonded_neighbours_Å": {"Ge154": "O194 1.85, O185 1.88, O170 1.92, O175 1.93, O204 1.93, O199 1.95", "H193": "O191 0.97", "H198": "O186 1.02", "H203": "O138 0.99"}, "bonds_that_tie_it_to_the_surface_Å": {"Ge154": [1.88, 1.92, 1.93]}, "ligands'_bonds_to_metal_atoms_Å": ["HCOO: O194–Ge154 1.85", "HCOO: O199–Ge154 1.95, O201–Ge159 2.05", "HCOO: O204–Ge154 1.93, O206–Ge156 2.01"], "rise_from_its_starting_place_Å": 1.73, "bader_charges_e": {"Ge154": 2.57, "O194": -1.23, "O196": -1.21, "O199": -1.24, "O201": -1.27, "O204": -1.24, "O206": -1.25, "sum over the ligands": -1.99}, "gap_eV": {"r²SCAN+rVV10": 2.27, "HSE06-D3(BJ)": 3.48}, "dipole_e_Å": 0.9}, {"state": "the surface with 4 HCOO on its Ge atom and 4 H on its O atoms", "formula": "Ge₆₄C₄H₈O₁₃₆", "other_starts_relaxed_by_dft_lie_higher_by_eV": [0.2, 0.37, 0.42, 0.47], "bonded_neighbours_Å": {"Ge154": "O187 1.81, O211 1.84, O205 1.86, O197 1.91, O203 2.00, O201 2.04, C202 2.35", "H193": "O175 0.99", "H194": "O178 0.98", "H195": "O188 0.96", "H196": "O191 0.97"}, "bonds_that_tie_it_to_the_surface_Å": {"Ge154": [1.81]}, "ligands'_bonds_to_metal_atoms_Å": ["HCOO: O197–Ge154 1.91, O199–Ge153 1.98", "HCOO: O201–Ge154 2.04, O203–Ge154 2.00", "HCOO: O205–Ge154 1.86, O207–Ge157 2.03", "HCOO: O211–Ge154 1.84"], "rise_from_its_starting_place_Å": 3.23, "bader_charges_e": {"Ge154": 2.56, "O197": -1.26, "O199": -1.24, "O201": -1.2, "O203": -1.2, "O205": -1.26, "O207": -1.24, "O209": -1.21, "O211": -1.22, "sum over the ligands": -2.6}, "gap_eV": {"r²SCAN+rVV10": 2.38, "HSE06-D3(BJ)": 3.58}, "band_edges_from_the_vacuum_eV": {"r²SCAN+rVV10": {"highest_filled": -6.55, "lowest_empty": -4.17}, "HSE06-D3(BJ)": {"highest_filled": -7.38, "lowest_empty": -3.8}}, "dipole_e_Å": 1.36, "positions_Å": "Ge153 3.12 12.28 16.65; Ge154 6.87 11.62 19.70; Ge157 8.21 15.04 16.63; O175 4.22 7.19 16.68; O178 8.09 6.51 16.94; O187 7.11 11.04 18.00; O188 4.27 16.32 17.99; O191 12.18 13.52 18.00; H193 5.07 7.26 16.18; H194 7.13 6.47 17.06; H195 3.94 16.92 18.67; H196 11.83 14.17 18.63; O197 5.12 12.21 19.26; C198 3.96 11.71 19.35; O199 3.01 12.06 18.61; H200 3.73 10.99 20.14; O201 6.34 11.81 21.66; C202 6.05 10.59 21.65; O203 6.17 9.95 20.56; H204 5.70 10.08 22.55; O205 7.19 13.42 19.38; C206 8.27 14.09 19.43; O207 8.51 15.02 18.64; H208 8.98 13.88 20.24; O209 10.40 10.02 19.95; C210 9.21 10.18 19.85; O211 8.58 11.27 20.29; H212 8.54 9.42 19.42"}, {"state": "HCOOH", "formula": "CH₂O₂", "bonded_neighbours_Å": {"H1": "O2 0.97"}, "bader_charges_e": {"H1": 0.59, "O4": -1.21}}, {"state": "the surface without its Ge atom and with 4 H in its place", "formula": "Ge₆₃H₄O₁₂₈", "other_starts_relaxed_by_dft_lie_higher_by_eV": [0.09, 0.15], "bonded_neighbours_Å": {"H192": "O185 0.97", "H193": "O182 0.99", "H194": "O184 0.97", "H195": "O169 0.99", "O138": "Ge114 1.83, Ge119 1.83", "O169": "H195 0.99, Ge155 1.89, Ge167 1.90", "O182": "H193 0.99, Ge158 1.89, Ge164 1.90", "O174": "Ge158 1.76, Ge165 1.82", "O177": "Ge155 1.76, Ge166 1.82"}, "gap_eV": {"r²SCAN+rVV10": 2.3, "HSE06-D3(BJ)": 3.51}, "dipole_e_Å": 0.61, "positions_Å": "O138 6.08 6.84 14.67; O169 6.81 8.62 16.71; O174 4.17 7.16 16.86; O177 8.00 6.51 16.86; O182 5.35 5.05 16.72; O184 4.59 9.59 17.96; O185 7.58 4.07 17.96; H192 7.22 4.68 18.62; H193 5.88 5.76 16.29; H194 4.95 8.98 18.61; H195 6.29 7.92 16.26"}, {"state": "Ge(HCOO)₄", "formula": "GeC₄H₄O₈", "other_starts_relaxed_by_dft_lie_higher_by_eV": [0.04], "bonded_neighbours_Å": {"Ge1": "O14 1.81, O4 1.81, O10 1.93, O6 1.93, O8 2.07, O12 2.07, C7 2.34, C11 2.34"}, "bader_charges_e": {"Ge1": 2.48, "O2": -1.22, "O4": -1.22, "O6": -1.19, "O8": -1.21, "O10": -1.19, "O12": -1.21, "O14": -1.22, "O16": -1.22}, "homo_lumo_gap_eV": {"r²SCAN+rVV10": 4.94, "HSE06-D3(BJ)": 6.34}, "positions_Å": "Ge1 9.17 9.87 8.80; O2 6.53 11.62 8.85; C3 6.94 11.19 9.89; O4 8.02 10.44 10.08; H5 6.46 11.38 10.86; O6 10.73 10.22 9.87; C7 11.51 9.85 8.92; O8 10.98 9.52 7.84; H9 12.58 9.84 9.07; O10 8.23 10.01 7.12; C11 8.56 11.23 7.00; O12 9.30 11.72 7.88; H13 8.21 11.81 6.14; O14 8.79 8.11 8.99; C15 9.63 7.16 9.42; O16 10.77 7.31 9.75; H17 9.11 6.19 9.42"}, {"state": "H₂O", "formula": "H₂O", "bonded_neighbours_Å": {"H1": "O2 0.96"}, "bader_charges_e": {"H1": 0.57, "O2": -1.14}}]}, "run_times": ["r²SCAN+rVV10 relaxation in our DFT code, with the learned potential PET-MAD choosing the steps, 15 runs (192 to 212 atoms): 68 to 568 s each on 16 vCPUs (AMD EPYC, AMD EPYC 9755, Intel Xeon).", "r²SCAN+rVV10 single point in our DFT code, with a search for lower electronic states, 15 runs (192 to 212 atoms): 89 to 574 s each on 16 vCPUs (AMD EPYC, AMD EPYC 9755, Intel Xeon).", "search for low forms with the learned potential PET-MAD and D3(BJ), 12 runs (192 to 212 atoms): 2,988 to 8,402 s each on 16 vCPUs (AMD EPYC, Intel Xeon).", "rev-vdW-DF2 single point in our DFT code, with a search for lower electronic states, 5 runs (192 to 212 atoms): 138 to 224 s each on 16 vCPUs (AMD EPYC, AMD EPYC 9755).", "RPBE single point in our DFT code, with a search for lower electronic states, 5 runs (192 to 212 atoms): 97 to 166 s each on 16 vCPUs (AMD EPYC, AMD EPYC 9755, Intel Xeon 6975P-C, Intel Xeon Platinum 8488C).", "HSE06-D3(BJ) single point in our DFT code, with a search for lower electronic states, 5 runs (192 to 212 atoms): 20 to 26 s each on one H100.", "ωB97M-V single point in our DFT code, with a search for lower electronic states, 5 runs (192 to 212 atoms): 46 to 73 s each on one H100.", "search for a molecule's low forms with the learned potential OrbMol-v2, 3 runs (3 to 17 atoms): 8 to 59 s each on 8 vCPUs (AMD EPYC, Intel Xeon).", "r²SCAN+rVV10 relaxation of a molecule in our DFT code, with the learned potential OrbMol-v2 choosing the steps, 4 runs (3 to 17 atoms): 14 to 66 s each on 16 vCPUs (AMD EPYC, Intel Xeon).", "r²SCAN+rVV10 single point of a molecule in our DFT code, with a search for lower electronic states, 2 runs (3 to 5 atoms): 32 to 40 s each on 8 vCPUs (AMD EPYC).", "rev-vdW-DF2 single point of a molecule in our DFT code, with a search for lower electronic states, 2 runs (3 to 5 atoms): 18 to 21 s each on 8 vCPUs (AMD EPYC).", "RPBE single point of a molecule in our DFT code, with a search for lower electronic states, 2 runs (3 to 5 atoms): 11 to 13 s each on 8 vCPUs (AMD EPYC).", "HSE06-D3(BJ) single point of a molecule in our DFT code, with a search for lower electronic states, 2 runs (3 to 5 atoms): 20 to 28 s each on 8 vCPUs (AMD EPYC).", "ωB97M-V single point of a molecule in our DFT code, with a search for lower electronic states, 2 runs (3 to 5 atoms): 66 to 72 s each on 8 vCPUs (AMD EPYC).", "r²SCAN+rVV10 single point of a molecule in our DFT code, with a search for lower electronic states, 2 runs (17 atoms): 93 to 259 s each on 16 vCPUs (AMD EPYC, Intel Xeon).", "rev-vdW-DF2 single point of a molecule in our DFT code, with a search for lower electronic states (17 atoms): 47 s on 16 vCPUs (Intel Xeon).", "RPBE single point of a molecule in our DFT code, with a search for lower electronic states (17 atoms): 34 s on 16 vCPUs (Intel Xeon).", "HSE06-D3(BJ) single point of a molecule in our DFT code, with a search for lower electronic states (17 atoms): 109 s on 16 vCPUs (Intel Xeon).", "ωB97M-V single point of a molecule in our DFT code, with a search for lower electronic states (17 atoms): 494 s on 16 vCPUs (Intel Xeon).", "r²SCAN+rVV10 single point of the bulk crystal in our DFT code, with a search for lower electronic states (6 atoms): 7 s on 16 vCPUs (Intel Xeon).", "rev-vdW-DF2 single point of the bulk crystal in our DFT code, with a search for lower electronic states (6 atoms): 11 s on 16 vCPUs (Intel Xeon Platinum 8488C).", "RPBE single point of the bulk crystal in our DFT code, with a search for lower electronic states (6 atoms): 5 s on 16 vCPUs (Intel Xeon 6975P-C).", "HSE06-D3(BJ) single point of the bulk crystal in our DFT code, with a search for lower electronic states (6 atoms): 11 s on one H100.", "ωB97M-V single point of the bulk crystal in our DFT code, with a search for lower electronic states (6 atoms): 13 s on one H100."]}